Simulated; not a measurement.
{"molecule": "Mo(NMe2)3", "what": "The cross section and rate for the ionisation of tris(dimethylamido)molybdenum by electrons, with its polarisability, in the gas", "formula": "C6H18MoN3", "ligands": {"NMe2": "dimethylamido"}, "about": "Each species is calculated as one molecule in vacuum, in its lowest form found. Molecules are chosen to fill series, and some have never been made.", "series": ["The ions of M(NMe2)3, in the gas", "The ions of MoX3, in the gas", "The ions of MoCl₃₋ₙ(NMe2)ₙ, in the gas", "The ions of Mo(NMe2)ₙ, in the gas"], "method": {"structure": "The lowest form found of the neutral, a quartet, from starts that the learned potential OrbMol-v2 proposed. It was relaxed in ωB97X-D3(BJ), in PySCF.", "cross_section": "The binary-encounter-Bethe (BEB) model of Kim and Rudd (Phys. Rev. A 50, 3954), a formula with no fitted constant, on the binding and kinetic energies of Hartree–Fock orbitals from PySCF 2.15.1. Those are in def2-TZVP. The level with the largest share (98%) of the orbital that ωB97X-D3(BJ)'s ion lacks is moved to ωB97M-V's vertical ionisation energy, as is any that lies above that, and the others keep Hartree–Fock's energies, which are often too deep. The rates depend strongly on those levels, so they're rougher than the peak. It's the total over all the ions that a collision gives, but leaves out excitation followed by autoionisation. Orbitals of like energies are listed together. Atoms beyond Ne have that basis uncontracted, and SBKJC core potentials, after Huo and Kim (Chem. Phys. Lett. 319, 576). Ionisation from those cores is left out.", "on_G₀W₀'s_levels": "The same sum, on ωB97X-D3(BJ)'s orbitals in that basis, with their binding energies from PySCF's G₀W₀ (density-fitted, by analytic continuation), and with no level moved. Each estimates a band of the photoelectron spectrum, without spin–orbit coupling, though beyond about 20 eV a real band often breaks up into satellites. Levels that DFT puts deeper than 40 eV only keep DFT's energies, and are marked so. A level's make-up is Löwdin's, in the free atoms' orbitals. Each spin has levels of its own, which only roughly stand for the ion's multiplets.", "dipole_and_polarisability": "ωB97M-V without its VV10 term, in PySCF, with all electrons in x2c-TZVPPall and diffuse functions. The polarisability is the electronic part alone, from the dipole in small static fields."}, "checks_against_measurements": ["On 1 measured peak cross section of a transition metal's compound, BEB on Hartree–Fock's levels is off by 0.30 Å² (2.0%), but that is too few to judge. BEB on G₀W₀'s levels is off by 9.7%.", "The rates, and the cross sections away from the peak, aren't checked.", "On 23 measured first photoelectron bands of transition metals' compounds (mostly closed shells), G₀W₀ is off by a mean of 0.25 eV (2.6%) and at most 0.7 eV, which passes the limit of 5% that was set beforehand. Their deeper levels aren't checked.", "On 16 measured polarisabilities (of hydrides, halides, three metallocenes and OsO4), ωB97M-V is off by a mean of 0.31 Å³ (3.6%), which passes the limit of 6% that was set beforehand, as do its trends. It had no case like this one, so this counts as unchecked."], "doubts": ["Some of these results are doubtful; see the notes after them."], "vertical_ionisation_energy_eV": {"ωB97M-V": 7.18, "PBE0-D3(BJ)": 7.1, "r²SCAN-D4": 6.55, "B2GP-PLYP-D3(BJ)": 7.04}, "Hartree–Fock_orbitals_[binding_eV,kinetic_eV,electrons]": [[8.0, 42.5, 1], [8.7, 43.5, 1], [9.0, 42.4, 1, "moved to the ionisation energy"], [9.3, 39.0, 2], [9.6, 40.2, 2], [10.5, 57.2, 2], [12.5, 42.4, 4], [12.8, 39.4, 1], [13.3, 40.8, 1], [13.7, 33.4, 6], [14.4, 27.3, 6], [16.0, 34.1, 4], [16.3, 34.4, 2], [16.5, 26.2, 6], [16.9, 29.1, 6], [22.2, 39.9, 6], [25.6, 36.7, 6], [31.7, 47.2, 6], [46.2, 51.6, 1], [48.3, 49.9, 2], [52.4, 49.8, 2], [53.8, 49.3, 1], [79.6, 33.2, 1], [83.6, 32.6, 1], [305.9, 436.0, 12], [422.3, 601.9, 6]], "BEB_cross_section_Å²": {"8 eV": 0.0974, "10 eV": 0.779, "12 eV": 2.0, "15 eV": 4.44, "20 eV": 10.3, "30 eV": 19.2, "50 eV": 26.7, "70 eV": 28.4, "100 eV": 27.8, "200 eV": 22.2, "500 eV": 13.1, "1000 eV": 7.96}, "its_peak": {"eV": 76, "Å²": 28.5}, "BEB_rate_coefficient_for_Maxwellian_electrons_m³_per_s": {"kT = 2 eV": {"value": 1.1e-15, "with_the_methods'_highest_and_lowest_ionisation_energies": [1.1e-15, 1.3e-15]}, "kT = 3 eV": {"value": 7e-15, "with_the_methods'_highest_and_lowest_ionisation_energies": [7e-15, 7.7e-15]}, "kT = 5 eV": {"value": 4e-14, "with_the_methods'_highest_and_lowest_ionisation_energies": [4e-14, 4.2e-14]}, "kT = 10 eV": {"value": 2e-13, "with_the_methods'_highest_and_lowest_ionisation_energies": [2e-13, 2e-13]}}, "on_G₀W₀'s_levels": {"G₀W₀_levels_[binding_eV,kinetic_eV,electrons,make-up]": [[7.3, 44.5, 1, "78% N 2p"], [7.4, 41.5, 1, "62% Mo 4d, 23% Mo 5s"], [7.5, 44.8, 1, "78% N 2p"], [7.7, 55.5, 2, "90% Mo 4d"], [8.4, 41.2, 4, "67% N 2p"], [11.1, 44.2, 2, "38% N 2p, 21% C 2p"], [11.4, 42.7, 3, "36% N 2p, 22% C 2p"], [11.8, 41.5, 1, "34% N 2p, 23% C 2p"], [12.8, 33.9, 6, "53% C 2p, 34% H 1s"], [13.5, 28.0, 6, "59% C 2p, 38% H 1s"], [14.8, 35.2, 6, "47% C 2p, 28% N 2p"], [15.1, 26.4, 6, "53% C 2p, 26% H 1s"], [15.4, 29.6, 5, "46% C 2p, 22% H 1s"], [15.7, 28.5, 1, "46% C 2p, 24% N 2p"], [19.6, 41.1, 6, "31% H 1s, 22% C 2p"], [22.5, 37.9, 6, "48% C 2s, 32% H 1s"], [26.8, 47.8, 6, "42% N 2s, 27% C 2s"], [42.6, 51.0, 1, "100% Mo 4p", "DFT's"], [43.8, 49.8, 2, "96% Mo 4p", "DFT's"], [45.7, 49.8, 3, "98% Mo 4p", "DFT's"], [70.7, 33.2, 1, "96% Mo 4s", "DFT's"], [72.6, 33.1, 1, "96% Mo 4s", "DFT's"], [279.9, 435.5, 12, "99% C 1s", "DFT's"], [391.3, 601.4, 6, "100% N 1s", "DFT's"]], "BEB_cross_section_Å²": {"8 eV": 0.26, "10 eV": 1.85, "12 eV": 3.59, "15 eV": 7.07, "20 eV": 14.4, "30 eV": 24.5, "50 eV": 32.3, "70 eV": 33.8, "100 eV": 32.6, "200 eV": 25.6, "500 eV": 15.0, "1000 eV": 9.03}, "its_peak": {"eV": 71, "Å²": 33.8}, "BEB_rate_coefficient_for_Maxwellian_electrons_m³_per_s": {"kT = 2 eV": 2.1e-15, "kT = 3 eV": 1.2e-14, "kT = 5 eV": 5.9e-14, "kT = 10 eV": 2.6e-13}, "agreement": "Its first level, at 7.29 eV, is 2% above ωB97M-V's vertical ionisation energy. Its peak is 19% above that on Hartree–Fock's levels, and its rate at kT = 3 eV is 65% above theirs."}, "in_ωB97M-V": {"dipole_moment_D": 0.0, "mean_polarisability_Å³": 23.4}, "atoms_in_ωB97X-D3(BJ)_Å": "Mo 0.000 0.000 0.000; C 2.294 -1.822 0.712; N 1.465 -1.259 -0.335; C 1.836 -1.727 -1.654; H 2.224 -2.928 0.742; H 1.982 -1.442 1.699; H 3.362 -1.560 0.576; H 1.182 -1.279 -2.421; H 2.881 -1.458 -1.908; H 1.745 -2.828 -1.741; C 0.650 2.629 1.323; N 0.361 1.925 0.090; C 0.367 2.796 -1.067; H 0.635 1.934 2.178; H -0.095 3.424 1.526; H 1.650 3.108 1.298; H 1.352 3.284 -1.209; H -0.393 3.598 -0.981; H 0.145 2.224 -1.983; C -2.787 -0.799 -0.828; N -1.827 -0.666 0.248; C -2.362 -1.082 1.529; H -3.121 -1.848 -0.956; H -3.690 -0.181 -0.651; H -2.344 -0.472 -1.784; H -1.602 -0.969 2.320; H -3.243 -0.477 1.822; H -2.676 -2.145 1.518", "notes_on_the_results": {"doubts": ["In r²SCAN-D4, Mo(NMe2)3⁺ at the neutral's structure slid away from the electronic state that it started in."]}, "run_times": ["ωB97X-D3(BJ) relaxations of a neutral species, with its vibrations, and its single points in four functionals and with spin–orbit coupling, and its ions at that structure, its Hartree–Fock orbitals and its dipole in small fields, in PySCF (28 atoms): 2,983 s on 16 vCPUs (AMD EPYC).", "ωB97X-D3(BJ) single points of a neutral and its cation, with the neutral's Hartree–Fock orbitals and G0W0 levels, in PySCF (28 atoms): 798 s on 16 vCPUs (Intel Xeon)."]}